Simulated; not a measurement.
{"formula": "ZnIn2Te2Se2", "space_group": "C2", "property": "lattice thermal conductivity", "of": {"temperature_K": 600}, "method": {"name": "the phonons' Boltzmann equation with three-phonon, four-phonon and isotope scattering, and wave-like tunnelling between branches, on forces from r²SCAN+rVV10", "program": "The DFT code, phono3py 4.13 and FourPhonon 1.3, with our own scripts for the force constants", "known_error": "In our test of r²SCAN near 300 K on 44 crystals that are bonded in three dimensions, it lay typically 13% above single crystals' measured values and 50% above polycrystals', and one in ten was off by a factor of 2."}, "notes": ["Te and Se are ordered here on sites with like surroundings, over which a real sample may mix them at random. The conductivity is the ordered model's. Scattering by disorder is left out, so the disordered alloy's may be several times lower, above all where it mixes unlike masses.", "The conductivity is a mean over directions, for the perfect lattice as it is at 0 K, whether or not that survives to this temperature.", "The force constants were fitted to the forces in 206 randomly displaced supercells, with Born charges found by perturbation theory with r²SCAN.", "The strongest bonds set the cubic forces' share, which says little of a loosely held atom.", "The carriers' medians are weighted by the heat that each mode carries, and that of the free path needn't be the product of the other two. These medians follow whichever modes still carry the heat, so more scattering can raise them.", "Branches are counted from the lowest at each wavevector.", "The phonons' mesh has 1,638 wavevectors, and a listed mode's share of the heat is that of all its equivalent wavevectors together. The modes nearest Γ also stand for the longer waves that the mesh misses, so their shares, and those of the lowest frequencies, depend on the mesh. The four-phonon rates are sampled at random, so the lifetime and share of a mode that is scattered mostly that way can be far off.", "Tunnelling between branches is in the conductivity, and is left out of the shares of the heat and of the medians.", "An element's sites are numbered in the order in which the structure lists them.", "Wavevectors q are in the reciprocal axes of the conventional cell.", "The values leave out spin–orbit coupling.", "The remaining notes are on the crystal's structure and ground state.", "Without spin–orbit coupling, a narrow gap in r²SCAN+rVV10 of a compound of Sb, Te, Hg or Tl can be too wide as well as too narrow.", "With spin–orbit coupling a gap in r²SCAN+rVV10 is usually too narrow, so it needn't be nearer the real one than the gap without."], "structure": {"cell": {"a": 8.342, "b": 11.852, "c": 5.961, "beta": 134.11}, "sites": [["Zn", "2a", 0, 0, 0], ["In", "2a", 0, 0.4974, 0], ["In", "2b", 0, 0.235, 0.5], ["Te", "4c", 0.2069, 0.8595, 0.4769], ["Se", "4c", 0.2457, 0.623, 0.9719]], "relaxed_in": "r²SCAN+rVV10", "starting_structure": "a calculated one from the Open Quantum Materials Database"}, "values": {"conductivity_W_per_m_K": 1.9, "conductivity_by_axis_W_per_m_K": {"a": 2.2, "b": 1.8, "c": 1.9}, "principal_conductivities_W_per_m_K": [1.8, 1.8, 2.3], "isotopically_pure_conductivity_W_per_m_K": 2.0, "conductivity_in_100_nm_grains_W_per_m_K": 1.4, "conductivity_by_axis_within_one_100_nm_grain_W_per_m_K": {"a": 1.7, "b": 1.2, "c": 1.4}, "frequency_below_which_heat_is_carried_in_100_nm_grains_cm-1": {"50%": 35, "90%": 66}, "percent_of_heat_by_the_lowest_three_branches_in_100_nm_grains": 77, "lattice_thermal_diffusivity_mm2_per_s": 1.4, "isochoric_heat_capacity_MJ_per_m3_K": 1.36, "heat_carriers": {"median_free_path_nm": 31, "median_speed_km_per_s": 1.6, "median_lifetime_ps": 17, "percent_of_heat_capacity_that_carries_half_the_heat": 1.2}, "frequency_below_which_heat_is_carried_cm-1": {"50%": 30, "90%": 61}, "percent_of_heat_by_frequency_cm-1": {"0 to 10": 6, "10 to 20": 22, "20 to 30": 21, "30 to 40": 23, "40 to 50": 11, "50 to 60": 6, "60 to 70": 5, "70 to 80": 2, "over 80": 4}, "percent_of_heat_by_branch": {"1": 30, "2": 29, "3": 24, "4": 3, "5": 4, "6": 3, "7 to 21": 7}, "modes_that_carry_the_most_heat": [{"branch": 3, "at": "q = (0, 1/7, 0)", "equivalent_wavevectors": 2, "frequency_cm-1": 12, "speed_km_per_s": 2.9, "lifetime_ps": 110, "percent_of_heat": 1.6}, {"branch": 3, "at": "q = (0, 0, 1/13)", "equivalent_wavevectors": 2, "frequency_cm-1": 18, "speed_km_per_s": 2.9, "lifetime_ps": 72, "percent_of_heat": 1.6}, {"branch": 1, "at": "q = (1/9, 0, −1/13)", "equivalent_wavevectors": 2, "frequency_cm-1": 7, "speed_km_per_s": 1.9, "lifetime_ps": 180, "percent_of_heat": 1.6}, {"branch": 2, "at": "q = (1/9, 1/7, −1/13)", "equivalent_wavevectors": 4, "frequency_cm-1": 12, "speed_km_per_s": 2.4, "lifetime_ps": 64, "percent_of_heat": 1.4}, {"branch": 3, "at": "q = (1/9, 0, −1/13)", "equivalent_wavevectors": 2, "frequency_cm-1": 17, "speed_km_per_s": 3.7, "lifetime_ps": 45, "percent_of_heat": 1.4}, {"branch": 3, "at": "q = (1/9, 1/7, −1/13)", "equivalent_wavevectors": 4, "frequency_cm-1": 22, "speed_km_per_s": 3.6, "lifetime_ps": 28, "percent_of_heat": 1.4}, {"branch": 3, "at": "q = (1/9, 1/7, 0)", "equivalent_wavevectors": 4, "frequency_cm-1": 24, "speed_km_per_s": 3.2, "lifetime_ps": 30, "percent_of_heat": 1.3}, {"branch": 1, "at": "q = (1/9, 1/7, 0)", "equivalent_wavevectors": 4, "frequency_cm-1": 11, "speed_km_per_s": 1.7, "lifetime_ps": 94, "percent_of_heat": 1.2}], "heat_capacity_weighted_anharmonic_linewidth_percent_of_frequency": 2.7, "that_linewidth_without_four_phonon_scattering_percent": 1.5, "cubic_forces_at_classical_thermal_displacements_percent_of_harmonic": 28, "four_phonon_percent_of_heat_carrying_phonons_scattering": 19, "tunnelling_percent_of_conductivity": 5}, "ground_state": {"method": "r²SCAN+rVV10", "program": "dft", "energy_above_hull_meV_per_atom": 17, "magnetic_order": "none"}, "notes_on_the_results": {"notes": ["The direction of the lowest principal value lies 9° from the normal to a and b.", "The conductivity would be 26% higher without four-phonon scattering, and 1% lower in the relaxation-time approximation.", "Our own correction for the longest sound waves, which phono3py's mesh samples poorly, gives 9% of the conductivity.", "The grains' walls are taken to scatter every phonon. The conductivity in grains includes 0.09 W/(m K) of tunnelling, which was calculated again with the walls' scattering added to the modes' widths. The values by axis within one grain include tunnelling.", "Tunnelling isn't calculated again for the mean values without four-phonon scattering and with one isotope of each element, but is held at 0.09 W/(m K).", "By the fitted force constants, the lowest optical mode at Γ is 55 cm⁻¹, moving the atoms mostly along a, with 36% of its kinetic energy on In (25% on In1 and 11% on In2), 35% on Te, 18% on Se and 11% on Zn; and the lowest mode of the waves that double the cell, at q = (0, 0, 1/2), is 25 cm⁻¹, with 47% of its kinetic energy on Te and 37% on In (24% on In2 and 13% on In1). Under 40 cm⁻¹ the fit can be off by tens of cm⁻¹, and can hide a weak instability. A mode can be low because its atoms are heavy, so these shares needn't show which atom is held most loosely.", "A separate calculation of its harmonic spectrum, by frozen waves, found no imaginary mode at its own wavevectors."]}, "run_times": {"this_property": ["Drawing of randomly displaced supercells: 2 s on 4 vCPUs (AMD EPYC).", "r²SCAN+rVV10 single point, 162 runs: from 6 s (35 atoms, 6 k-points) to 41 s (35 atoms, 16 k-points) on 16 vCPUs, summing to 36 min.", "r²SCAN+rVV10 single point, 48 runs (21 atoms): from 15 s (9 k-points) to 38 s (12 k-points) on 4 vCPUs, summing to 20 min.", "r²SCAN DFPT permittivity and Born charges with their ground state (7 atoms, 128 k-points, further k-points of its own for the field's response): 60 s on 16 vCPUs (AMD EPYC).", "phono3py and FourPhonon, phonon Boltzmann transport with three-phonon scattering and randomly sampled four-phonon processes, after a fit of force constants to given forces (7 atoms, 1,638 three-phonon q-points): 5.7 min on 16 vCPUs (AMD EPYC).", "Together these used 13 vCPU-hours."]}}